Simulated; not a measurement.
{"title": "SiH₃CH₃(g) → SiH₂CH₃* + H*, at the two atoms of one dimer (bare Ge and bare Ga) on Ge(001)-2×1", "sort": "dissociative adsorption", "process": "epitaxy on Ge from the vapour, or its doping, pretreatment or contamination", "equation": "SiH₃CH₃(g) → SiH₂CH₃* + H*", "surface": "Ge(001)-2×1: rows of dimers, eight to a cell. It is clean. The site is the two atoms of one dimer (Ge and Ga), which are bare. In the equation, * marks a group on the surface.", "molecules": ["methylsilane"], "series": [{"series": "dissociative adsorption, as the site's atoms change (reaction: SiH₃CH₃(g) → SiH₂CH₃* + H*; crystal: Ge; face: (001)-2×1; cover of the other sites: none; site: the two atoms of one dimer)", "what_changes": "the site's atoms", "here": "at the two atoms of one dimer (bare Ge and bare Ga)"}, {"series": "dissociative adsorption, as the reaction changes (crystal: Ge; face: (001)-2×1; cover of the other sites: none; at the two atoms of one dimer (bare Ge and bare Ga))", "what_changes": "the reaction", "here": "SiH₃CH₃(g) → SiH₂CH₃* + H*"}], "method": {"slab": "The slab has 7 atomic layers, and was built at the bulk's r²SCAN+rVV10 lattice constants. Its lowest two layers are held, as is the underside's ending of H. The top's reconstruction and cover were chosen, and weren't tested against others. For this record DFT relaxed all but the 64 held atoms of the slab's 144 (GaGe₁₁₁H₃₂), in a periodic cell of 16.00 by 16.00 Å at 90° (2.56 nm²) that is 27.5 Å high.", "dft": "Plane-wave PAW DFT in our DFT code, with a cutoff of 510 eV (around which the plane waves fade out), the single k-point (0.25, 0.25), Gaussian smearing of 0.02 eV and a dipole correction. Each gas is one molecule in a box, at the same cutoff. Structures were converged on r²SCAN+rVV10's own forces, to 0.03 eV/Å unless a doubt says otherwise, by our optimiser, in which a learned potential only chooses the next point. Each energy is then a single point with a search for lower electronic states, magnetic ones included. The values in HSE06-D3(BJ), rev-vdW-DF2 and RPBE are such single points on r²SCAN+rVV10's structures, and not those methods' own minima or saddles. RPBE has no dispersion term, so can put a state that dispersion binds, as it does a large adsorbed molecule, far too high.", "search": "Paths were searched with the potential PET-MAD (PET-MAD-S 1.6, learned from r²SCAN without spin), with D3(BJ) added. From 2 choices of reacting atoms it relaxed 368 poses with the bonds half made, tried to climb from 53 of them to saddles, and drove the bonds from 46 other starts, and found 41 paths, repeats included. The choices were of these sorts: SiH₂CH₃ goes to the Ge atom and H to the Ga atom; SiH₂CH₃ goes to the Ga atom and H to the Ge atom. Some of those tries were on this slab with its other bare atoms of group IV capped by H, since the potential can let them catch the fragments. A saddle from there was only a first guess on the bare slab. 4 of the lowest paths were then tried in DFT. The record gives one that runs downhill from the gas if there is one, and otherwise the lowest, preferring those without side reactions. Each saddle has a negative curvature in DFT, and was followed down on both sides. A lower path, or another reaction altogether, may exist. Any barrier between the gas and the path's start wasn't searched for in DFT.", "zero_point_terms": "They are harmonic, from the vibrations of 14 atoms at and around the reacting bonds, with all the others held. Each is for r²SCAN+rVV10's own states, and needn't suit a method whose value is between others.", "warnings": "The optimiser's points go through the program's interface for dynamics, which can warn of a trajectory's energy whenever the search jumps to an unrelated structure. A real change of electronic state at a given structure shows against its single point, and is then listed as a doubt."}, "known_errors": ["This sort of step missed our check against measurements. Against 3 measured activation energies of hydrides' and HCl's sticking on Si(001) and Ge(001), with zero-point terms added and the lowest of our mechanisms for each, r²SCAN+rVV10 was off by 0.33 eV on average (98% of their mean size), and too low in each. On the same structures the error was 0.26 eV (77%) in HSE06-D3(BJ), 0.21 eV (62%) in rev-vdW-DF2, 0.19 eV (57%) in RPBE. An apparent activation energy of sticking is only a rough measure of the saddle's energy from the gas.", "In 94 random steps of this kind, a second search with two to four times the tries found a path more than 0.1 eV lower, or one with no barrier, in 6, where barriers averaged 1.0 eV. Six slower ones hadn't ended, and neither search can find a mechanism that wasn't among its routes.", "On our structures, mostly of non-metals, VASP's single points repeated 133 of r²SCAN+rVV10's barriers to 0.008 eV on average (1% of their mean size), and 159 reaction energies to 0.012 eV (1%). A finer k-mesh moved such values by under 0.01 eV on average (under 1%), and by 0.17 eV at most.", "Energies are electronic ones, extrapolated to no smearing, with no zero-point, thermal or entropy terms and no spin–orbit coupling. They hold for this slab and coverage, and the slab's size wasn't varied for this case."], "doubts": ["Some of these results are doubtful; see the notes after them."], "reacting_bonds": {"site_and_mechanism": "SiH₂CH₃ goes to the Ga atom and H to the Ge atom", "bonds_to_form": ["Si145–Ga12", "H150–Ge11"], "bonds_to_break": ["Si145–H150"]}, "outcome": "One saddle was found on the path.", "values": [{"quantity": "barrier", "definition": "The energy of the saddle less that of the adsorbed complex. The path itself starts 0.35 eV above the latter, and no barrier between those two was calculated.", "eV": {"r²SCAN+rVV10": 0.73, "HSE06-D3(BJ)": 0.76, "rev-vdW-DF2": 0.77, "RPBE": 0.78}, "agreement": "The slab's 3 methods with dispersion span 0.04 eV, or 5% of r²SCAN+rVV10's value.", "zero_point_term_to_add_eV": {"r²SCAN+rVV10": -0.04}}, {"quantity": "saddle's energy from the gas", "definition": "The energy of the saddle less that of the reactants apart. It's negative where the saddle lies below the gas's level.", "eV": {"r²SCAN+rVV10": 0.25, "HSE06-D3(BJ)": 0.18, "rev-vdW-DF2": 0.4, "RPBE": 0.92}, "agreement": "The slab's 3 methods with dispersion agree on the sign, and span 0.22 eV, or 88% of r²SCAN+rVV10's value. RPBE, without dispersion, has the same sign as r²SCAN+rVV10.", "zero_point_term_to_add_eV": {"r²SCAN+rVV10": -0.02}}, {"quantity": "reverse barrier, with further reactions", "definition": "The energy of the saddle less that of the path's end. It isn't that of the equation as written, since other bonds have changed too (in the path's end, Ge11–Si145 formed).", "eV": {"r²SCAN+rVV10": 0.3, "HSE06-D3(BJ)": 0.31, "rev-vdW-DF2": 0.32, "RPBE": 0.31}, "agreement": "The slab's 3 methods with dispersion span 0.02 eV, or 7% of r²SCAN+rVV10's value.", "zero_point_term_to_add_eV": {"r²SCAN+rVV10": -0.02}}, {"quantity": "largest rise", "definition": "Each method's own largest rise from one state to a later one, between the reactants and the products, among the states that it calculated. In r²SCAN+rVV10 it's from the adsorbed complex to the saddle.", "eV": {"r²SCAN+rVV10": 0.73, "HSE06-D3(BJ)": 0.76, "rev-vdW-DF2": 0.77, "RPBE": 0.92}, "agreement": "The slab's 3 methods with dispersion span 0.04 eV, or 5% of r²SCAN+rVV10's value.", "zero_point_term_to_add_eV": {"r²SCAN+rVV10": -0.04}}, {"quantity": "adsorption energy", "definition": "The energy of the adsorbed complex less that of the reactants apart. It's negative where the gas binds, before it reacts. Only places near the reacting sites were searched.", "eV": {"r²SCAN+rVV10": -0.48, "HSE06-D3(BJ)": -0.59, "rev-vdW-DF2": -0.37, "RPBE": 0.13}, "agreement": "The slab's 3 methods with dispersion agree on the sign, and span 0.22 eV, or 46% of r²SCAN+rVV10's value. RPBE, without dispersion, has the opposite sign to r²SCAN+rVV10.", "zero_point_term_to_add_eV": {"r²SCAN+rVV10": 0.02}}, {"quantity": "reaction energy, with further reactions", "definition": "The energy of the path's end less that of the reactants apart. It's negative where the step releases energy. The product is the minimum in which this path ends, and may not be the lowest. It isn't that of the equation as written, since other bonds have changed too (in the path's end, Ge11–Si145 formed).", "eV": {"r²SCAN+rVV10": -0.04, "HSE06-D3(BJ)": -0.14, "rev-vdW-DF2": 0.08, "RPBE": 0.61}, "agreement": "The slab's 3 methods with dispersion disagree on the sign, and span 0.22 eV. RPBE, without dispersion, has the opposite sign to r²SCAN+rVV10.", "zero_point_term_to_add_eV": {"r²SCAN+rVV10": 0.0}}, {"quantity": "reaction energy to the lowest product found", "definition": "The same equation's energy, to the lowest product of a separate search over sites and conformers, which a learned potential proposed and DFT relaxed. No path to that product was calculated. This case's series take this value. Its route or site, before it relaxed: SiH₂CH₃ goes to the Ge atom and H to the Ga atom. In it Ge11 is bonded to Si145, Ge27, Ge23 and Ga12; Ga12 is bonded to H150, Ge24, Ge11 and Ge28; Si145 is bonded to H151, H152, C146 and Ge11; H150 is bonded to Ga12.", "eV": {"r²SCAN+rVV10": -1.05, "HSE06-D3(BJ)": -1.15, "rev-vdW-DF2": -0.77, "RPBE": -0.27}, "agreement": "The slab's 3 methods with dispersion agree on the sign, and span 0.38 eV, or 36% of r²SCAN+rVV10's value. RPBE, without dispersion, has the same sign as r²SCAN+rVV10."}], "rate_constants": {"about": "log₁₀ of rates in s⁻¹ over one saddle at one site, by harmonic transition-state theory. Each takes its method's energies, and r²SCAN+rVV10's quantum vibrations of the atoms that the zero-point terms cover, with those under 50 cm⁻¹ raised to that. The spread is that of the methods with dispersion. It isn't the whole error, since tunnelling, other paths, anharmonic motion and the other atoms' entropy are left out. None is given where a barrier is too low for the theory, or from a molecule that the method binds by under 3kT. They haven't been checked against measurements, and aren't rates of growth or etching.", "tables": [{"of": "From the gas over the saddle. It's for a free site and an ideal gas at 1 Torr, and holds while adsorbed molecules mostly desorb again. None is given where they would mostly fill the site.", "rates": [{"celsius": 300, "log10_per_second": {"r²SCAN+rVV10": -0.7, "HSE06-D3(BJ)": 0.0, "rev-vdW-DF2": -2.0, "RPBE": -6.6}, "spread_in_decades": 2.0}, {"celsius": 400, "log10_per_second": {"r²SCAN+rVV10": -0.3, "HSE06-D3(BJ)": 0.3, "rev-vdW-DF2": -1.4, "RPBE": -5.3}, "spread_in_decades": 1.7}, {"celsius": 500, "log10_per_second": {"r²SCAN+rVV10": 0.0, "HSE06-D3(BJ)": 0.5, "rev-vdW-DF2": -1.0, "RPBE": -4.3}, "spread_in_decades": 1.5}]}, {"of": "From the adsorbed complex over the saddle. The molecule can desorb instead, so this doesn't rank gases by how readily they react.", "rates": [{"celsius": 300, "log10_per_second": {"r²SCAN+rVV10": 6.0, "HSE06-D3(BJ)": 5.7, "rev-vdW-DF2": 5.6, "RPBE": null}, "spread_in_decades": 0.4}, {"celsius": 400, "log10_per_second": {"r²SCAN+rVV10": 6.9, "HSE06-D3(BJ)": 6.7, "rev-vdW-DF2": 6.6, "RPBE": null}, "spread_in_decades": 0.3}, {"celsius": 500, "log10_per_second": {"r²SCAN+rVV10": 7.6, "HSE06-D3(BJ)": 7.4, "rev-vdW-DF2": 7.3, "RPBE": null}, "spread_in_decades": 0.3}]}]}, "states": {"about": "All of these are r²SCAN+rVV10's, unless a key names another method. An atom's number is its place in the cell, and a bonded neighbour is any atom within about 1.3 times the sum of the covalent radii, which at a saddle can be a mere contact. Energies count from the surface before the step, with any arriving gas far away. An imaginary wavenumber is from DFT's curvature along a direction that the optimiser's model gave, so its size is a lower limit. Stiff vibrations are the harmonic ones above 1300 cm⁻¹, of the atoms around the reacting bonds alone. Bader's charges are left out where their basins were doubtful, and on a slab with covalent bonds between like atoms, where their signs can mislead. Löwdin's are on another scale, and are too positive by the electrons that their orbitals miss, as their mean shows. Atoms' moments are Hirshfeld's. A slab's gap and edges are those of the whole thin slab at its k-points, surface states and underside included, so they aren't the material's own. Those points omit Γ, so they can overstate even the slab's gap, and serve only to compare states. Where a molecule has no bound empty level, its LUMO is a state of its box. The dipole is the whole cell's, and is positive where its positive end is on top.", "in_order": [{"state": "the surface before the step", "is": "a minimum", "bonded_neighbours_Å": {"Ge11": "Ga12 2.46, Ge27 2.47, Ge23 2.47", "Ga12": "Ge28 2.43, Ge24 2.43, Ge11 2.46"}, "loewdin_charges_e": {"Ge11": -0.01, "Ga12": 0.13, "mean of all atoms": 0.03}, "moments_muB": {"cell": 1.0, "Ge11": 0.51}, "gap_eV": {"r²SCAN+rVV10": 0.59, "HSE06-D3(BJ)": 0.91}, "band_edges_from_the_vacuum_eV": {"r²SCAN+rVV10": {"highest_filled": -4.95, "lowest_empty": -4.36}, "HSE06-D3(BJ)": {"highest_filled": -5.02, "lowest_empty": -4.11}}, "dipole_e_Å": -0.05}, {"state": "the arriving gas", "is": "a molecule of SiCH₆", "lengths_Å": {"Si145–H150": 1.48}, "stiff_vibrations_per_cm": [1457, 1458, 2216, 2217, 2221, 3039, 3117, 3118], "bonded_neighbours_Å": {"Si145": "H152 1.48, H151 1.48, H150 1.48, C146 1.87", "H150": "Si145 1.48"}, "loewdin_charges_e": {"Si145": 0.74, "H150": -0.1, "mean of all atoms": 0.04}, "homo_lumo_gap_eV": {"r²SCAN+rVV10": 8.06, "HSE06-D3(BJ)": 8.33}}, {"state": "the adsorbed complex", "is": "a minimum off the path, the lowest that was found with the gas whole, which may lie at another site", "energy_eV": -0.48, "lengths_Å": {"Si145–H150": 1.48, "H151–Ga12": 1.98, "Si145–Ga12": 3.24}, "stiff_vibrations_per_cm": [1440, 1445, 1983, 2231, 2241, 3022, 3102, 3107], "bonded_neighbours_Å": {"Ga12": "H151 1.98, Ge28 2.44, Ge24 2.45, Ge11 2.47", "Si145": "H152 1.48, H150 1.48, H151 1.52, C146 1.86", "H150": "Si145 1.48", "H151": "Si145 1.52, Ga12 1.98"}, "loewdin_charges_e": {"Ga12": 0.07, "Si145": 0.82, "H150": -0.07, "H151": -0.1, "mean of all atoms": 0.03}, "moments_muB": {"cell": 1.0, "Ge11": 0.53}, "gap_eV": {"r²SCAN+rVV10": 0.57, "HSE06-D3(BJ)": 0.9}, "dipole_e_Å": 0.21, "other_bonds_since_the_reactants": "Ga12–H151 formed"}, {"state": "the path's start", "is": "a minimum", "energy_eV": -0.13, "lengths_Å": {"Si145–Ga12": 3.85, "H150–Ge11": 1.93, "Si145–H150": 1.55}}, {"state": "the saddle", "is": "a saddle", "energy_eV": 0.25, "lengths_Å": {"Si145–Ga12": 3.13, "H150–Ge11": 1.61, "Si145–H150": 1.85}, "angles_deg": {"H150–Si145–Ga12": 90, "Si145–H150–Ge11": 98}, "imaginary_wavenumber_per_cm": 219, "stiff_vibrations_per_cm": [1433, 1438, 1756, 2209, 2233, 2999, 3070, 3099], "bonded_neighbours_Å": {"Ge11": "H150 1.61, Ge27 2.47, Ge23 2.47, Ga12 2.59, Si145 2.63", "Ga12": "Ge28 2.41, Ge24 2.42, Ge11 2.59", "Si145": "H151 1.48, H152 1.48, H150 1.85, C146 1.88, Ge11 2.63", "H150": "Ge11 1.61, Si145 1.85"}, "loewdin_charges_e": {"Ge11": 0.02, "Ga12": 0.13, "Si145": 0.76, "H150": 0.02, "mean of all atoms": 0.03}, "moments_muB": {"cell": 1.0, "Ge16": 0.53}, "gap_eV": {"r²SCAN+rVV10": 0.45, "HSE06-D3(BJ)": 0.76}, "dipole_e_Å": 0.29}, {"state": "the path's end", "is": "a minimum", "energy_eV": -0.04, "lengths_Å": {"Si145–Ga12": 2.75, "H150–Ge11": 1.55, "Si145–H150": 2.66}, "stiff_vibrations_per_cm": [1442, 1449, 1975, 2205, 2226, 3006, 3076, 3114], "bonded_neighbours_Å": {"Ge11": "H150 1.55, Ge23 2.46, Ge27 2.47, Si145 2.55, Ga12 2.98", "Ga12": "Ge24 2.41, Ge28 2.41, Ge11 2.98, Si145 2.75", "Si145": "H152 1.48, H151 1.48, C146 1.90, Ge11 2.55, Ga12 2.75", "H150": "Ge11 1.55"}, "loewdin_charges_e": {"Ge11": 0.06, "Ga12": 0.21, "Si145": 0.61, "H150": -0.01, "mean of all atoms": 0.03}, "moments_muB": {"cell": 1.0, "Ge16": 0.53}, "gap_eV": {"r²SCAN+rVV10": 0.46, "HSE06-D3(BJ)": 0.77}, "dipole_e_Å": 0.19, "other_bonds_since_the_reactants": "Ge11–Si145 formed, and Ge11–Ga12 parted"}]}, "structures": {"about": "Positions in Å of the reacting groups and the atoms that hold them, with the vacuum along +z. The slab is periodic in its plane, so two bonded atoms may be printed a cell apart. The minima and saddles are r²SCAN+rVV10's.", "the path's start": "Ge11 8.68 8.02 14.98; Ga12 11.17 8.03 14.93; Ge23 8.05 5.83 14.10; Ge24 11.98 5.93 14.09; Ge27 8.05 10.22 14.13; Ge28 11.98 10.15 14.14; Si145 9.02 7.79 18.11; C146 9.91 9.37 18.47; H147 10.60 9.64 17.66; H148 9.21 10.19 18.60; H149 10.50 9.26 19.38; H150 8.16 7.96 16.83; H151 9.92 6.64 17.83; H152 8.03 7.42 19.15", "the saddle": "Ge11 8.56 8.02 15.09; Ga12 11.15 8.02 14.91; Ge23 8.10 5.80 14.09; Ge24 11.94 5.89 14.09; Ge27 8.10 10.23 14.10; Ge28 11.91 10.15 14.08; Si145 9.47 7.94 17.55; C146 11.18 8.66 17.85; H147 12.00 8.11 17.38; H148 11.24 9.71 17.56; H149 11.33 8.60 18.94; H150 7.91 8.02 16.57; H151 9.44 6.47 17.76; H152 8.57 8.62 18.51", "the path's end": "Ge11 8.38 8.01 15.27; Ga12 11.34 8.02 14.89; Ge23 8.12 5.86 14.10; Ge24 11.92 5.84 14.03; Ge27 8.12 10.17 14.12; Ge28 11.90 10.21 14.05; Si145 9.96 7.99 17.27; C146 11.84 8.05 17.60; H147 12.41 7.20 17.21; H148 12.31 8.99 17.31; H149 11.89 7.99 18.69; H150 7.41 7.98 16.49; H151 9.47 6.72 17.88; H152 9.40 9.18 17.94"}, "notes_on_the_results": {"doubts": ["At the path's end both halves lie nearest to Ge11, for the atoms' sizes. So one hasn't wholly moved to its own site, and the way on to there wasn't calculated.", "By the path's end, Ge11–Si145 formed too. The equation doesn't show that, and the energies include it."]}, "run_times": ["relaxations with the learned potential PET-MAD and D3(BJ) (144 atoms): 150 s on 8 vCPUs (AMD EPYC).", "r²SCAN+rVV10 relaxation in our DFT code, with the learned potential PET-MAD choosing the steps, 9 runs (144 to 152 atoms): 513 to 1,812 s each on 16 vCPUs (AMD EPYC, Intel Xeon).", "r²SCAN+rVV10 single point in our DFT code, with a search for lower electronic states, 13 runs (144 to 152 atoms): 372 to 1,863 s each on 16 vCPUs (AMD EPYC, Intel Xeon, Intel Xeon 6975P-C).", "a run of our DFT code that needed more memory (144 atoms): 912 s on 16 vCPUs (AMD EPYC).", "r²SCAN+rVV10 relaxation in our DFT code, with the learned potential PET-MAD choosing the steps (144 atoms): 666 s on 32 vCPUs (AMD EPYC).", "search for the step's paths with the learned potential PET-MAD and D3(BJ), 3 runs (152 to 166 atoms): 2,068 to 5,501 s each on 16 vCPUs (AMD EPYC).", "r²SCAN+rVV10 relaxation of a molecule in our DFT code, with the learned potential PET-MAD choosing the steps (8 atoms): 19 s on 8 vCPUs (AMD EPYC).", "r²SCAN+rVV10 single point of a molecule in our DFT code, with a search for lower electronic states (8 atoms): 18 s on 8 vCPUs (AMD EPYC).", "r²SCAN+rVV10 search for saddles and their ends in our DFT code, with the learned potential PET-MAD choosing the steps (152 atoms): 9,191 s on 16 vCPUs (AMD EPYC).", "rev-vdW-DF2 single point of a molecule in our DFT code, with a search for lower electronic states (8 atoms): 14 s on 8 vCPUs (AMD EPYC).", "RPBE single point of a molecule in our DFT code, with a search for lower electronic states (8 atoms): 9 s on 8 vCPUs (AMD EPYC).", "HSE06-D3(BJ) single point of a molecule in our DFT code, with a search for lower electronic states (8 atoms): 14 s on 8 vCPUs (AMD EPYC).", "rev-vdW-DF2 single point in our DFT code, with a search for lower electronic states, 2 runs (144 to 152 atoms): 396 to 398 s each on 16 vCPUs (AMD EPYC, Intel Xeon).", "RPBE single point in our DFT code, with a search for lower electronic states, 2 runs (144 to 152 atoms): 310 to 1,268 s each on 16 vCPUs (AMD EPYC, Intel Xeon).", "HSE06-D3(BJ) single point in our DFT code, with a search for lower electronic states, 2 runs (144 to 152 atoms): 1,194 to 1,705 s each on 32 vCPUs (AMD EPYC 9755, Intel Xeon).", "rev-vdW-DF2 single points on 3 structures in our DFT code, with a search for lower electronic states (152 atoms): 975 s on 16 vCPUs (AMD EPYC).", "RPBE single points on 3 structures in our DFT code, with a search for lower electronic states (152 atoms): 883 s on 16 vCPUs (AMD EPYC).", "HSE06-D3(BJ) single points on 3 structures in our DFT code, with a search for lower electronic states (152 atoms): 5,676 s on 32 vCPUs (AMD EPYC 9755).", "r²SCAN+rVV10 force constants by finite differences in our DFT code, 4 runs (144 to 152 atoms): 6,317 to 15,601 s each on 16 vCPUs (AMD EPYC, Intel Xeon).", "r²SCAN+rVV10 force constants by finite differences in our DFT code (8 atoms): 98 s on 8 vCPUs (AMD EPYC).", "search for the lowest product with the learned potential PET-MAD and D3(BJ) (152 atoms): 437 s on 16 vCPUs (Intel Xeon)."]}